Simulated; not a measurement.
{"material": "amorphous Ga₀.₈Si₀.₂O₁.₃₇N₀.₁₅ on GaN", "family": "amorphous insulators on GaN and silicon carbide", "design": {"channel": "GaN", "host": "Ga", "guest": "Si", "share": 0.2, "nitrogen": 0.1}, "what": "band alignment of amorphous Ga₀.₈Si₀.₂O₁.₃₇N₀.₁₅ on GaN(0001)", "method": "The line-up is the mean of 10 stacks in r²SCAN, and the insulator's edges are the median of 6 vibrating cells in dielectric-dependent PBE0. All were quenched with the learned potential PET-MAD. The channel's edges are HSE06's, with spin–orbit coupling. The code is our DFT code, but for the channel's lattice and spin–orbit shift and the permittivity, which are VASP's. The interfaces are abrupt, with no interlayer. A stack has a gap if r²SCAN gives it over 0.3 eV at its one k-point. The others are averaged in, and the barriers are unsound if they are the majority. The optical permittivity is from r²SCAN in VASP.", "check_against_measurements": {"summary": "Barriers for holes were compared with 18 photoemission values from three groups, mostly of simple oxides on GaN. A change of insulator within one group's values was 0.63 eV off, against 1.03 eV for predicting no change, but among the metal oxides alone it was hardly better than predicting no change. Barriers for electrons failed the same check (1.6 eV off, no better than no change), and oxynitrides, the interface's own dipole and the other properties are unchecked.", "properties": {"barrier for holes": {"bar": "missed, with an error in a change of 0.63 eV, where 0.5 was allowed and predicting no change gives 1.03", "least_change_taken_as_resolved": "0.65 eV"}}, "failed": {"barrier for electrons": "an error in a change of 1.63 eV, against a bar of 0.50 and 1.60 for predicting no change"}}, "known_limit": "Against 12 measured cases on GaN and SiC, ten of this method's conduction edges were within about 0.8 eV, as often high as low. MgO's was about 3 eV too low, and that of an oxide of Al and Ti 1.5 eV too high. So a change in the barrier for electrons between insulators was no better than predicting none.", "caveats": ["By our own rule, a cell is partly crystallised if its cations' strongest Bragg peak is over half a perfect crystal's. Glassy ones have 0.15 to 0.4 of it, and some lie between.", "The hybrid's gaps of these glasses can miss those of real films by about 2 eV either way. Silica's is 9.9 eV against a measured 8.9 (Afanas'ev and Stesmans, 2000), and MgO's barriers on GaN are 2.3 eV for holes and 0.1 for electrons, against a measured 1.2 and 2.8 (Supardan and colleagues, 2019)."], "against_photoemission": "This very pair wasn't compared. In the check's Ga₂O₃ on GaN, the insulator's conduction edge over the channel's valence edge is 0.38 eV below one group's measured value, and the barrier for holes is within 0.1 eV of one group's measured value. Nitrogen moves the valence edge, and this design may miss by another amount.", "percent_of_stacks_with_a_gap": 100.0, "channel_gap_ev": 3.154, "values": {"electron_barrier_ev": 1.248, "hole_barrier_ev": 0.704, "insulator_gap_ev": 5.106, "density_g_cm3": 4.285, "optical_permittivity": 3.164}, "standard_errors_of_sampling": {"electron_barrier_ev": 0.158, "hole_barrier_ev": 0.156, "insulator_gap_ev": 0.07, "density_g_cm3": 0.087, "optical_permittivity": 0.052}, "partly_crystallised_but_counted_with_the_rest": {"stacks": "0 of 10", "cells_of_the_glass": "0 of 6"}, "definitions": "The barrier for holes is the channel's valence edge less the insulator's, and that for electrons is the insulator's conduction edge less the channel's. By our own rule, the glass's valence edge passes over one filled level for every 20 anions, which in oxides usually puts it 0.2 to 0.7 eV under the highest, and with nitrogen can put it further. Its conduction edge passes over up to as many empty levels that are spread over fewer than ten atoms.", "run_times": ["r²SCAN and HSE06 on the channel's crystal in our DFT code (4 atoms): 11 s on 16 vCPUs (Intel Xeon).", "melt, quench and vibrations of the glass with PET-MAD, 6 runs (126 atoms): 2,310 to 6,948 s each on 4 vCPUs (AMD EPYC).", "r²SCAN relaxation of the glass in our DFT code, 6 runs (126 atoms): 260 to 411 s each on 16 vCPUs (Intel Xeon).", "levels of the glass in our DFT code, once with HSE06 and twice with dielectric-dependent PBE0, 6 runs (126 atoms): 639 to 1,216 s each on 16 vCPUs (Intel Xeon).", "melt and quench of the insulator on the channel with PET-MAD, 10 runs (303 atoms): 795 to 1,922 s each on 16 vCPUs (AMD EPYC, Intel Xeon).", "r²SCAN relaxation of the stack in our DFT code, 10 runs (393 atoms): 368 to 1,239 s each on 16 vCPUs (Intel Xeon)."]}